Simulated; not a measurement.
{"formula": "C7H13NO2", "space_group": "P-1", "property": "relaxed structure and formation energy", "method": {"name": "r²SCAN+rVV10", "program": "dft", "known_error": "On molecular and organic crystals with hydrogen in our tests, none with a Hubbard U, it put 14 formation energies 0.1 eV per atom below their measured enthalpies, and made volumes 5% too small, on average. Its competing phases and elements may have used any of our builds. Put on one zero, their energies agreed within 0.13 meV per atom in nine of ten, but about one magnetic run in fifty ended in another state."}, "notes": ["The hull is built from a list of measured and predicted phases of these elements, in the same method. Most of those were relaxed by a learned potential and then loosely by DFT, which in a few left the potential's cell as it was.", "The formation energy leaves out zero-point energy, which matters with so much hydrogen, and in our tests those of compounds rich in N–H bonds lay 0.06 to 0.19 eV per atom below their measured enthalpies.", "The cohesive energy is relative to free atoms, and not to free molecules.", "An organic compound can lie far above the hull and still keep, since its bonds change only over high barriers.", "The groups are judged by their atoms' distances, and leave out bonds to metals.", "A label such as C1 counts that element's sites, in the structure's order.", "The formation energy is relative to graphite, H₂ molecules, O₂ molecules and N₂ molecules.", "Our list of phases has no other structure of this formula, so none was compared.", "In a crystal of molecules, the gap in r²SCAN+rVV10 was typically 35 to 45% narrower than by G₀W₀ in our tests."], "structure": {"cell": {"a": 4.99, "b": 6.339, "c": 12.14, "alpha": 95.96, "beta": 102.92, "gamma": 111.12}, "sites": [["C", "2i", -0.0035, 0.3398, 0.2835], ["C", "2i", 0.0836, 0.7763, 0.8437], ["C", "2i", 0.1654, 0.6004, 0.2951], ["C", "2i", 0.1744, 0.244, 0.3693], ["C", "2i", 0.1829, 0.2838, 0.106], ["C", "2i", 0.3555, 0.5445, 0.1256], ["C", "2i", 0.4427, 0.6563, 0.2525], ["H", "2i", 0.0142, 0.6655, 0.2434], ["H", "2i", 0.0918, 0.6898, 0.4572], ["H", "2i", 0.1923, 0.9635, 0.8531], ["H", "2i", 0.1036, 0.2079, 0.0136], ["H", "2i", 0.211, 0.6884, 0.6923], ["H", "2i", 0.2502, 0.722, 0.8937], ["H", "2i", 0.2173, 0.6214, 0.0751], ["H", "2i", 0.3067, 0.9062, 0.4058], ["H", "2i", 0.3307, 0.205, 0.1467], ["H", "2i", 0.4477, 0.7195, 0.4633], ["H", "2i", 0.4061, 0.4081, 0.6953], ["H", "2i", 0.4445, 0.416, 0.9047], ["H", "2i", 0.4411, 0.1561, 0.7335], ["O", "2i", 0.1907, 0.2986, 0.4747], ["O", "2i", 0.2982, 0.1211, 0.3332], ["N", "2i", 0.2578, 0.7348, 0.4151]], "relaxed_in": "r²SCAN+rVV10", "before_relaxation": {"source": "a measured one from the Crystallography Open Database", "space_group": "P-1", "cell": {"a": 5.16, "b": 6.383, "c": 12.281, "alpha": 95.11, "beta": 100.51, "gamma": 108.97}, "sites": [["C", "2i", 0.0247, 0.3517, 0.2949], ["C", "2i", 0.0441, 0.7642, 0.8271], ["C", "2i", 0.1702, 0.6045, 0.2996], ["C", "2i", 0.1974, 0.2571, 0.3793], ["C", "2i", 0.2067, 0.2944, 0.1172], ["C", "2i", 0.3498, 0.5466, 0.1279], ["C", "2i", 0.4284, 0.6579, 0.2501], ["H", "2i", 0.0361, 0.6589, 0.2542], ["H", "2i", 0.1057, 0.6917, 0.4479], ["H", "2i", 0.1164, 0.9253, 0.8291], ["H", "2i", 0.143, 0.2292, 0.0384], ["H", "2i", 0.1545, 0.6698, 0.6833], ["H", "2i", 0.1916, 0.7228, 0.8705], ["H", "2i", 0.2243, 0.6085, 0.0841], ["H", "2i", 0.2994, 0.8797, 0.4118], ["H", "2i", 0.3413, 0.2301, 0.1518], ["H", "2i", 0.3956, 0.7067, 0.4551], ["H", "2i", 0.4347, 0.3951, 0.7072], ["H", "2i", 0.482, 0.422, 0.9017], ["H", "2i", 0.4868, 0.1809, 0.7451], ["O", "2i", 0.2037, 0.3071, 0.4812], ["O", "2i", 0.327, 0.139, 0.3447], ["N", "2i", 0.2509, 0.7337, 0.4153]]}}, "values": {"formation_energy_eV_per_atom": -0.357, "energy_above_hull_meV_per_atom": 72, "cohesive_energy_eV_per_atom": 4.48, "band_gap_eV": 5.38, "gap_is_direct": true, "least_direct_gap_eV": 5.38, "density_g_per_cm3": 1.39, "volume_Å3_per_atom": 7.43, "magnetic_order": "none", "covalent_groups_of_non_metals_per_formula_unit": {"C7H13NO2": 1}, "dimensions_of_bonding": 0, "is_polar": false, "nearest_neighbours_Å": {"H–N": 1.04, "C–H": 1.09, "C–O": 1.26}, "neighbours": {"C1": "1 H at 1.10 Å and 3 C (2 at 1.53 and 1 at 1.54 Å)", "C2, C5, C6 and C7": "2 H at 1.09 to 1.10 Å (106 to 108° apart) and 2 C at 1.52 to 1.54 Å (C–C–C 110 to 114°)", "C3": "1 H at 1.10 Å, 1 N at 1.49 Å and 2 C at 1.52 and 1.53 Å", "C4": "2 O at 1.26 and 1.27 Å (124° apart) and 1 C at 1.53 Å", "H1, H3, H4, H5, H6, H7, H9, H11, H12 and H13": "1 C at 1.09 to 1.10 Å", "H2 and H10": "1 N at 1.04 Å, facing 1 O at 1.81 to 1.84 Å (N–H···O 162 to 169°)", "H8": "1 N at 1.05 Å, facing 1 O at 1.71 Å (N–H···O 156°)", "O1 and O2": "1 C at 1.26 to 1.27 Å", "N": "3 H (2 at 1.04 and 1 at 1.05 Å) and 1 C at 1.49 Å"}, "lowest_mixture_of_other_formulas": [{"formula": "CH4", "space_group": "I-43m", "share_of_atoms": 0.326, "formation_energy_eV_per_atom": -0.258, "structure_is_from": "the Materials Project"}, {"formula": "NH3·H2O", "space_group": "Pbca", "share_of_atoms": 0.304, "formation_energy_eV_per_atom": -0.675}, {"formula": "C", "share_of_atoms": 0.239}, {"formula": "H2O", "space_group": "R-3", "share_of_atoms": 0.13, "formation_energy_eV_per_atom": -1.067, "structure_is_from": "the Materials Project"}], "energy_above_that_mixture_meV_per_atom": 72}, "measured": ["Measured at an unlisted temperature: a = 5.160 Å, b = 6.383 Å, c = 12.281 Å, α = 95.11°, β = 100.51° and γ = 108.97° (Crystal Growth & Design, 2005; COD 4505017). The relaxed volume is 7.9% smaller. In the measured cell, the relaxed fractional coordinates put every atom but H within 0.25 Å of its measured place, and every H within 0.43 Å. A measured place of H is often rough, above all where it was found with X-rays, which hardly see H and put it too near the atom that it is bonded to.", "Measured: volume 8.07 Å³/atom (293 K, diffraction)."], "notes_on_the_results": {"notes": ["DFT reaches this structure both by itself and after a learned potential has taken the relaxation's first steps. No distortion of lower symmetry was looked for, except any that an order of spins or orbitals brings, so the crystal may be unstable against one.", "Its volume ends 8% smaller than in the measured structure from which it began. The calculation leaves out thermal and zero-point expansion.", "The strongest bonds, judged by their lengths, form separate C₇H₁₃O₂N groups, and the shortest contact between those is H–O at 1.71 Å. Between atoms other than H it is O–N at 2.69 Å.", "No moments survive from a start with parallel spins.", "The band gap is direct, at the zone-boundary point k = (0.5, 0, 0). The valence bands are as high at the zone-boundary point k = (0.5, 0, −0.5), to within 0.01 eV. Here k is in the reciprocal axes of the conventional cell."]}, "run_times": {"relaxation_and_ground_state": ["The learned potential PET-MAD, first guess at the structure, which DFT may not use (46 atoms): 4.3 min on 4 vCPUs (AMD EPYC).", "r²SCAN+rVV10 single point, 2 runs (46 atoms, spin-polarised): 9 s (24 k-points) and 10 s (30 k-points) on 16 vCPUs (AMD EPYC).", "r²SCAN+rVV10 relaxation, 5 runs (46 atoms): from 7 s (32 k-points, 2 steps) to 20 s (18 k-points, 10 steps) on 16 vCPUs (AMD EPYC), summing to 73 s.", "r²SCAN+rVV10 single point with band energies, 3 runs (46 atoms, 32 k-points): from 7 s (bands at 15 k-points) to 17 s (bands at 112 k-points) on 16 vCPUs (AMD EPYC), summing to 33 s.", "Together these used 51 vCPU-minutes."]}}